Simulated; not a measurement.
{"formula": "NaPdBr5", "space_group": "C2/c", "property": "spin–orbit splittings at the band edges", "method": {"name": "r²SCAN with spin–orbit coupling", "program": "dft", "known_error": "In our tests on 11 semiconductors with no atom heavier than tellurium, r²SCAN's split-off energies were typically 5% under the measured ones (in Carrier and Wei, arXiv:cond-mat/0403409), while its gaps are usually too narrow, and its spin splittings have had only one test against measurement (Sakano et al., arXiv:1205.3005)."}, "notes": ["The bands, and so the gap, were made self-consistent with spin–orbit coupling, with no atom moved."], "caution": "The crystal's structure or ground state is in some doubt; see the notes after the results.", "values": {"r²SCAN_gap_without_the_coupling_eV": 0.06, "r²SCAN_gap_with_the_coupling_eV": 0.0}, "structure": {"cell": {"a": 8.222, "b": 11.351, "c": 8.904, "beta": 112.56}, "sites": [["Na", "4e", 0, 0.3758, 0.25], ["Pd", "4a", 0, 0, 0], ["Br", "4e", 0, 0.099, 0.25], ["Br", "8f", 0.121, 0.1934, 0.6211], ["Br", "8f", 0.1966, 0.4249, 0.9393]], "relaxed_in": "r²SCAN+rVV10", "starting_structure": "a calculated one from the Alexandria database"}, "ground_state": {"method": "r²SCAN+rVV10", "program": "dft", "energy_above_hull_meV_per_atom": 62, "magnetic_order": "none"}, "notes_on_the_results": {"notes": ["With the coupling any gap is under 0.05 eV in this functional, so there are no band edges to tell of.", "HSE06 with the coupling keeps a gap, of 0.39 eV.", "The remaining notes are on the crystal's structure and ground state.", "In r²SCAN+rVV10, a gap as narrow as this crystal's is often half the real one, or less."]}, "run_times": {"this_property": ["r²SCAN single point (14 atoms, 24 k-points): 11 s on 4 vCPUs (Intel Xeon).", "r²SCAN single point (14 atoms, 294 k-points): 19 s on 16 vCPUs (Intel Xeon).", "r²SCAN single point with band energies, 2 runs (14 atoms, 120 k-points): 15 s (bands at 54 k-points) and 20 s (bands at 175 k-points) on 16 vCPUs (Intel Xeon).", "r²SCAN+SOC single point with band energies (14 atoms, 84 k-points, with a search for the band edges over many further k-points): 29 s on 16 vCPUs (Intel Xeon).", "Together these used 23 vCPU-minutes."]}}